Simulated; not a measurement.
{"formula": "MgAg2Ge", "space_group": "P4/mmm", "property": "electric field gradients and quadrupole couplings", "method": {"name": "r²SCAN", "program": "dft", "known_error": "In our tests on 74 crystals, 83 quadrupole couplings of various elements lay typically 10% from the measured ones, and within 25% four times in five, though small ones can be far off."}, "notes": ["The gradients are for atoms at rest. Vzz is the tensor's principal value of largest size. A coupling is the size of eQVzz/h, for the isotope's tabulated quadrupole moment Q (Stone, IAEA, INDC(NDS)-0833, 2021)."], "caution": "Some of these results are doubtful; see the notes after them.", "structure": {"cell": {"a": 4.113, "c": 4.151}, "sites": [["Mg", "1a", 0, 0, 0], ["Ag", "2e", 0, 0.5, 0.5], ["Ge", "1c", 0.5, 0.5, 0]], "relaxed_in": "r²SCAN", "starting_structure": "a calculated one from the Alexandria database"}, "values": {"sites": {"Mg": {"Vzz_1e21_V_per_m2": -0.36, "asymmetry": 0.0, "Vzz_axis": "along c", "isotope": "25Mg", "quadrupole_coupling_size_MHz": 1.72, "highest_NQR_line_MHz": 0.515}, "Ag": {"Vzz_1e21_V_per_m2": -1.62, "asymmetry": 0.56}, "Ge": {"Vzz_1e21_V_per_m2": 5.8, "asymmetry": 0.0, "isotope": "73Ge", "quadrupole_coupling_size_MHz": 27.5, "highest_NQR_line_MHz": 4.58}}}, "ground_state": {"method": "r²SCAN", "program": "dft", "energy_above_hull_meV_per_atom": 100, "magnetic_order": "none"}, "notes_on_the_results": {"notes": ["At Ag and Ge, a coarser mesh of k-points may change the gradient by up to a quarter, or by 0.04 × 10²¹ V/m² where it is small."]}, "run_times": {"this_property": ["r²SCAN single point with electric field gradients (4 atoms, 13,718 k-points): 19 s on 16 vCPUs (Intel Xeon).", "r²SCAN single point with electric field gradients (4 atoms, 5,488 k-points): 19 s on 4 vCPUs (AMD EPYC).", "Together these used 6.3 vCPU-minutes."]}}